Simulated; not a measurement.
{"formula": "Sr11In7", "space_group": "Fm-3m", "property": "dilute substitutional solute", "of": {"solute": "Si"}, "method": {"name": "r²SCAN supercell, relaxed in a fixed cell and corrected for its strain", "program": "dft", "known_error": "In pure non-magnetic metals, plain r²SCAN missed 22 measured heats of solution by 0.13 eV on average and up to 0.5, 32 changes of volume by 0.6 Å³ and up to 3.8, with transition metals' the worst, and 18 bindings with a vacancy by 0.07 eV and up to 0.2, and all three heats at saturation were 0.3 to 0.7 eV too high; no compound was checked; no magnet was checked in this functional."}, "notes": ["An element's sites are numbered in the order in which the structure lists them."], "caution": "The crystal's structure or ground state is in some doubt; see the notes after the results.", "structure": {"cell": {"a": 17.815}, "sites": [["Sr", "4a", 0, 0, 0], ["Sr", "4b", 0.5, 0.5, 0.5], ["Sr", "32f", 0.3705, 0.3705, 0.3705], ["Sr", "48h", 0, 0.1677, 0.1677], ["In", "24e", 0.2813, 0, 0], ["In", "32f", 0.19, 0.19, 0.19]], "relaxed_in": "r²SCAN", "starting_structure": "a calculated one from the Materials Project"}, "values": {"replaces": "In", "site": ["In", "24e", 0.2813, 0, 0], "heat_of_solution_from_its_element_eV": -0.61, "chemical_potential_of_the_replaced_atom_for_that_heat_from_its_element_eV": -0.97, "heat_of_solution_at_saturation_eV": 0.51, "change_of_volume_Å3_per_solute_atom": -22.4}, "ground_state": {"method": "r²SCAN", "program": "dft", "energy_above_hull_meV_per_atom": 11, "magnetic_order": "antiferromagnetic"}, "notes_on_the_results": {"notes": ["One atom of Si took the place of one of In or Sr in an antiferromagnetic supercell of 72 atoms that repeats every 12.6 Å, and the atoms were relaxed in the fixed cell. Each of eight unlike sites was calculated.", "Its heat of solution on In1 is −0.61 eV, counted from Si (space group Fd-3m), so dissolving it gives off heat. That is for the growth of the host that favours the solute most, with a chemical potential, counted from the element at 0 K, of −0.97 eV for In, in equilibrium with solid Sr₃In₂ (structure by analogy) and solid Sr₂₈In₁₁ from the Materials Project. The heat would be −0.60 eV on In1, −0.56 eV on In2, −0.30 eV on Sr1, 1.03 eV on Sr4, 1.13 eV on Sr2, 1.43 eV on Sr4 and 2.34 eV on Sr3, in the growth that favours each. At saturation the heat on In1 is 0.51 eV, with chemical potentials, counted from the elements at 0 K, of −1.11 eV for Si and −0.97 eV for In, in equilibrium with solid Sr₃In₂ (structure by analogy), solid Sr₂₈In₁₁ from the Materials Project and solid Sr₅InSi₂ from Alexandria. That heat depends on how stable solid Sr₃In₂ and solid Sr₅InSi₂ really are, for which only a predicted structure was used. The higher the heat at saturation, the less dissolves.", "With the Si on In1, relaxing moves the nearest atoms: 9 Sr by 0.01 to 0.13 Å inwards. The Si ends 0.08 Å off the site, and as nearest neighbours has 9 Sr at 3.46 to 3.79 Å. By the cell's stress and the host's bulk modulus, each atom of Si would shrink the crystal by 22.4 Å³, or 57% of a mean atom's volume. The Si itself has next to no moment. The cell has a net moment of 1.32 μB.", "On In1 the Si would change the volume by −22.5 Å³, and has 9 Sr at 3.45 to 3.78 Å. On In2 it would change the volume by −20.1 Å³, and has 3 In at 2.81 Å and 6 Sr at 3.36 to 3.54 Å. On Sr1 it would change the volume by −43.4 Å³, ends 1.42 Å off the site, and has 8 Sr at 3.23 to 3.71 Å and 1 In at 3.71 Å.", "With the Si on Sr4, a check fails. Of the 55 atoms over 6.0 Å away, it moves 1 by more than the 0.5 Å that is allowed. The largest such move is Sr's 2.94 Å, so the supercell may be too small for it, or the crystal unstable. That bears only on a much dearer site's figure.", "No site between the atoms was calculated. Each cell was relaxed again after the Si had been pushed 0.3 Å off its place, so that no symmetry could hold it. That lowered the cell's energy by 0.18 eV for the lone Si on Sr1, 0.54 eV for the lone Si on Sr4, 0.35 eV for the lone Si on Sr2 and 0.41 eV for the lone Si on Sr4, and the results above are for those forms. A lower form may still have been missed. Zero-point motion and the entropy of vibrations are left out.", "The remaining notes are on the crystal's structure and ground state.", "DFT often gives a metal weak moments that the real one lacks, so this one's may not be real."]}, "run_times": {"this_property": ["Choice of a supercell: 2 s on 16 vCPUs (AMD EPYC).", "r²SCAN single point, 11 runs (72 atoms, 64 k-points, spin-polarised): 2.5 to 77 min each on 16 vCPUs, summing to 4.0 h.", "r²SCAN single point, 5 runs (72 atoms, 64 k-points, spin-polarised): 28 to 56 min each on 32 vCPUs (Intel Xeon), summing to 3.3 h.", "r²SCAN relaxation in a fixed cell, 29 runs (72 atoms, 8 k-points, spin-polarised): from 68 s (5 steps) to 63 min (16 steps) on 16 vCPUs, summing to 8.1 h.", "Together these used 299 vCPU-hours.", "Its runs, timed or not, include those on the perfect crystal, but not any shared ones behind its elements' energies and its competing phases."]}}